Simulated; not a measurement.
{"series": "Wet etching of Si(GeH₃)₂F–GeH₃, with 3 further water molecules", "what_changes": "the etchant", "about": "These values are gathered from the members' own records, and the series may have further members that aren't given here. A pair of members is compared in the methods that have both. The methods disagree on it if two put it in opposite orders, each by more than any stated margin, and it's otherwise too close to tell if one is within that margin. Signs are counted likewise. A percentage is null where the mean size is within the margin. Agreement between methods doesn't show that they're right.", "quantities": [{"quantity": "the free-energy barrier at 25 °C, in kJ/mol, as the largest rise from the separate reactants, their complex or an intermediate", "methods_and_checks": ["Each cluster is a free molecule, whose name gives the bond that breaks after a dash, or as atoms 1 and 2 of its SMILES, and one step's rate isn't a film's etch rate. The functionals' values are def2-TZVPD single points by PySCF 2.15.1, in SMD water unless another continuum is named, on B3LYP-D4's structures, which a learned potential proposed, and with B3LYP-D4's vibrations. Any CCSD(T) is Psi4 1.11's DLPNO, with MP2's correction to the basis limit and ωB97M-V's solvation. The separate reactants are the cluster alone, and the etchant with its waters, each at 1 mol/L but for water, which is pure. Every method's barrier is along the path whose top is the lowest found by ωB97M-V, though it may start from a minimum beside that path, and every method's highest free energy is on that same path, which needn't be the lowest by the other methods. These calculations missed their check against measurements. ωB97M-V's barriers are 13 kJ/mol (17%) off on average for molecules in water, and order 49 of 53 clearly different pairs rightly, but its differences are about as far off as the measured ones are large. Against films' etch rates it's 27 kJ/mol (30%) off for Si, Ge and their compounds, and 44 (54%) too low for metals' oxides. It orders only 24 of 35 clear pairs of films rightly, and wrongly makes nitride faster than silica in dilute HF, and Ge slower than Si in H₂O₂.", {"for": ["OH⁻"], "about": "Water's own path also runs in such a bath, so a barrier above water's doesn't mean that this etchant slows the step."}, {"for": ["H₂O₂, as an oxidant", "HO₂⁻, as an oxidant", "peracetic acid, as an oxidant"], "about": "In our oxidations by peroxides, ωB97M-V is on average 14 kJ/mol (about 12% of the barrier) above CCSD(T) at 100 highest saddles whose O–O is over 1.7 Å, by up to 49, but on average level with it at 292 shorter ones. So a barrier with a long O–O is probably too high, and its choice between two mechanisms with unlike O–O lengths is unreliable."}, {"for": ["H₂O₂, as an oxidant", "HO₂⁻, as an oxidant", "peracetic acid, as an oxidant"], "about": "The products' complex is the lowest oxidised form that was found, which may lie further steps beyond the last saddle."}], "members": [{"member": "water", "note": "Associative.", "ωB97M-V": 81.4, "PBE0-D3(BJ)": 83.3, "r²SCAN-D4": 79.0, "LC-ωPBE-D3(BJ)": 97.8, "ωB97M-V in C-PCM": 94.2}, {"member": "OH⁻", "note": "Associative.", "ωB97M-V": 32.7, "PBE0-D3(BJ)": 36.9, "r²SCAN-D4": 29.8, "LC-ωPBE-D3(BJ)": 37.3, "ωB97M-V in C-PCM": 28.5}, {"member": "HF", "note": "Associative.", "ωB97M-V": 77.3, "PBE0-D3(BJ)": 85.3, "r²SCAN-D4": 76.8, "LC-ωPBE-D3(BJ)": 95.2, "ωB97M-V in C-PCM": 92.3}, {"member": "F⁻", "note": "Associative.", "ωB97M-V": 51.6, "PBE0-D3(BJ)": 62.7, "r²SCAN-D4": 48.9, "LC-ωPBE-D3(BJ)": 74.0, "ωB97M-V in C-PCM": 40.8}, {"member": "HF₂⁻", "note": "Associative. Its record lists a doubt.", "ωB97M-V": 64.8, "PBE0-D3(BJ)": 82.0, "r²SCAN-D4": 69.5, "LC-ωPBE-D3(BJ)": 96.9, "ωB97M-V in C-PCM": 61.4}, {"member": "H₂O₂, as an oxidant", "note": "Oxidation in several steps.", "ωB97M-V": 89.3, "PBE0-D3(BJ)": 84.2, "r²SCAN-D4": 54.6, "LC-ωPBE-D3(BJ)": 108.3, "ωB97M-V in C-PCM": 84.5}, {"member": "HO₂⁻, as an oxidant", "note": "Oxidation in several steps. Its record lists a doubt.", "ωB97M-V": 38.6, "PBE0-D3(BJ)": 39.5, "r²SCAN-D4": 37.2, "LC-ωPBE-D3(BJ)": 46.5, "ωB97M-V in C-PCM": 43.3}, {"member": "peracetic acid, as an oxidant", "note": "Oxidation in several steps.", "ωB97M-V": 80.7, "PBE0-D3(BJ)": 69.4, "r²SCAN-D4": 40.2, "LC-ωPBE-D3(BJ)": 99.0, "ωB97M-V in C-PCM": 91.2}], "agreement": {"margin": 4.0, "all methods": {"on_each_member's_sign": {"agree": 8, "disagree": 0}, "on_each_pair's_order": {"agree": 14, "disagree": 6, "too_close_to_tell": 8}}, "PBE0-D3(BJ) against ωB97M-V": {"on_each_member's_sign": {"agree": 8, "disagree": 0}, "on_each_pair's_order": {"agree": 18, "disagree": 1, "too_close_to_tell": 9}, "mean_difference": 3.36, "mean_absolute_difference_as_percent_of_the_mean_size": 11.6, "mean_absolute_difference_in_changes_between_members_as_percent_of_their_mean_size": 42.8}, "r²SCAN-D4 against ωB97M-V": {"on_each_member's_sign": {"agree": 8, "disagree": 0}, "on_each_pair's_order": {"agree": 19, "disagree": 5, "too_close_to_tell": 4}, "mean_difference": -10.1, "mean_absolute_difference_as_percent_of_the_mean_size": 17.4, "mean_absolute_difference_in_changes_between_members_as_percent_of_their_mean_size": 69.3}, "LC-ωPBE-D3(BJ) against ωB97M-V": {"on_each_member's_sign": {"agree": 8, "disagree": 0}, "on_each_pair's_order": {"agree": 22, "disagree": 0, "too_close_to_tell": 6}, "mean_difference": 17.3, "mean_absolute_difference_as_percent_of_the_mean_size": 26.8, "mean_absolute_difference_in_changes_between_members_as_percent_of_their_mean_size": 38.5}, "ωB97M-V in C-PCM against ωB97M-V": {"on_each_member's_sign": {"agree": 8, "disagree": 0}, "on_each_pair's_order": {"agree": 21, "disagree": 3, "too_close_to_tell": 4}, "mean_difference": 2.47, "mean_absolute_difference_as_percent_of_the_mean_size": 12.8, "mean_absolute_difference_in_changes_between_members_as_percent_of_their_mean_size": 45.2}}}, {"quantity": "the path's highest free energy above the separate reactants at 25 °C, in kJ/mol", "methods_and_checks": ["Each cluster is a free molecule, whose name gives the bond that breaks after a dash, or as atoms 1 and 2 of its SMILES, and one step's rate isn't a film's etch rate. The functionals' values are def2-TZVPD single points by PySCF 2.15.1, in SMD water unless another continuum is named, on B3LYP-D4's structures, which a learned potential proposed, and with B3LYP-D4's vibrations. Any CCSD(T) is Psi4 1.11's DLPNO, with MP2's correction to the basis limit and ωB97M-V's solvation. The separate reactants are the cluster alone, and the etchant with its waters, each at 1 mol/L but for water, which is pure. Every method's barrier is along the path whose top is the lowest found by ωB97M-V, though it may start from a minimum beside that path, and every method's highest free energy is on that same path, which needn't be the lowest by the other methods. These calculations missed their check against measurements. ωB97M-V's barriers are 13 kJ/mol (17%) off on average for molecules in water, and order 49 of 53 clearly different pairs rightly, but its differences are about as far off as the measured ones are large. Against films' etch rates it's 27 kJ/mol (30%) off for Si, Ge and their compounds, and 44 (54%) too low for metals' oxides. It orders only 24 of 35 clear pairs of films rightly, and wrongly makes nitride faster than silica in dilute HF, and Ge slower than Si in H₂O₂.", {"for": ["OH⁻"], "about": "Water's own path also runs in such a bath, so a barrier above water's doesn't mean that this etchant slows the step."}, {"for": ["H₂O₂, as an oxidant", "HO₂⁻, as an oxidant", "peracetic acid, as an oxidant"], "about": "In our oxidations by peroxides, ωB97M-V is on average 14 kJ/mol (about 12% of the barrier) above CCSD(T) at 100 highest saddles whose O–O is over 1.7 Å, by up to 49, but on average level with it at 292 shorter ones. So a barrier with a long O–O is probably too high, and its choice between two mechanisms with unlike O–O lengths is unreliable."}, {"for": ["H₂O₂, as an oxidant", "HO₂⁻, as an oxidant", "peracetic acid, as an oxidant"], "about": "The products' complex is the lowest oxidised form that was found, which may lie further steps beyond the last saddle."}], "members": [{"member": "water", "ωB97M-V": 81.4, "PBE0-D3(BJ)": 83.3, "r²SCAN-D4": 79.0, "LC-ωPBE-D3(BJ)": 97.8, "ωB97M-V in C-PCM": 94.2}, {"member": "OH⁻", "ωB97M-V": 32.7, "PBE0-D3(BJ)": 36.9, "r²SCAN-D4": 29.8, "LC-ωPBE-D3(BJ)": 37.3, "ωB97M-V in C-PCM": 28.5}, {"member": "HF", "ωB97M-V": 77.3, "PBE0-D3(BJ)": 85.3, "r²SCAN-D4": 76.8, "LC-ωPBE-D3(BJ)": 95.2, "ωB97M-V in C-PCM": 92.3}, {"member": "F⁻", "ωB97M-V": 51.6, "PBE0-D3(BJ)": 62.7, "r²SCAN-D4": 48.9, "LC-ωPBE-D3(BJ)": 74.0, "ωB97M-V in C-PCM": 40.8}, {"member": "HF₂⁻", "ωB97M-V": 64.8, "PBE0-D3(BJ)": 82.0, "r²SCAN-D4": 69.5, "LC-ωPBE-D3(BJ)": 96.9, "ωB97M-V in C-PCM": 61.4}, {"member": "H₂O₂, as an oxidant", "ωB97M-V": 89.3, "PBE0-D3(BJ)": 84.2, "r²SCAN-D4": 54.6, "LC-ωPBE-D3(BJ)": 108.3, "ωB97M-V in C-PCM": 84.5}, {"member": "HO₂⁻, as an oxidant", "ωB97M-V": 38.6, "PBE0-D3(BJ)": 39.5, "r²SCAN-D4": 37.2, "LC-ωPBE-D3(BJ)": 42.2, "ωB97M-V in C-PCM": 43.3}, {"member": "peracetic acid, as an oxidant", "ωB97M-V": 80.7, "PBE0-D3(BJ)": 69.4, "r²SCAN-D4": 40.2, "LC-ωPBE-D3(BJ)": 99.0, "ωB97M-V in C-PCM": 91.2}], "agreement": {"margin": 4.0, "all methods": {"on_each_member's_sign": {"agree": 8, "disagree": 0}, "on_each_pair's_order": {"agree": 14, "disagree": 6, "too_close_to_tell": 8}}, "PBE0-D3(BJ) against ωB97M-V": {"on_each_member's_sign": {"agree": 8, "disagree": 0}, "on_each_pair's_order": {"agree": 18, "disagree": 1, "too_close_to_tell": 9}, "mean_difference": 3.36, "mean_absolute_difference_as_percent_of_the_mean_size": 11.6, "mean_absolute_difference_in_changes_between_members_as_percent_of_their_mean_size": 42.8}, "r²SCAN-D4 against ωB97M-V": {"on_each_member's_sign": {"agree": 8, "disagree": 0}, "on_each_pair's_order": {"agree": 19, "disagree": 5, "too_close_to_tell": 4}, "mean_difference": -10.1, "mean_absolute_difference_as_percent_of_the_mean_size": 17.4, "mean_absolute_difference_in_changes_between_members_as_percent_of_their_mean_size": 69.3}, "LC-ωPBE-D3(BJ) against ωB97M-V": {"on_each_member's_sign": {"agree": 8, "disagree": 0}, "on_each_pair's_order": {"agree": 22, "disagree": 0, "too_close_to_tell": 6}, "mean_difference": 16.8, "mean_absolute_difference_as_percent_of_the_mean_size": 26.0, "mean_absolute_difference_in_changes_between_members_as_percent_of_their_mean_size": 41.8}, "ωB97M-V in C-PCM against ωB97M-V": {"on_each_member's_sign": {"agree": 8, "disagree": 0}, "on_each_pair's_order": {"agree": 21, "disagree": 3, "too_close_to_tell": 4}, "mean_difference": 2.47, "mean_absolute_difference_as_percent_of_the_mean_size": 12.8, "mean_absolute_difference_in_changes_between_members_as_percent_of_their_mean_size": 45.2}}}, {"quantity": "the free energy of the whole reaction with the neutral reagent, between separate molecules with no explicit water at 25 °C, in kJ/mol", "methods_and_checks": ["Each cluster is a free molecule, whose name gives the bond that breaks after a dash, or as atoms 1 and 2 of its SMILES, and one step's rate isn't a film's etch rate. The functionals' values are def2-TZVPD single points by PySCF 2.15.1, in SMD water unless another continuum is named, on B3LYP-D4's structures, which a learned potential proposed, and with B3LYP-D4's vibrations. Any CCSD(T) is Psi4 1.11's DLPNO, with MP2's correction to the basis limit and ωB97M-V's solvation. The separate reactants are the cluster alone, and the etchant with its waters, each at 1 mol/L but for water, which is pure.", "Against eight measured equilibria, ωB97M-V's net reactions are 28 kJ/mol (109%) too favourable for the four in which HF replaces a borate's OH, and 6 (47%) off on average for the rest.", {"for": ["HF"], "about": "Against the NBS tables (Wagman et al., J. Phys. Chem. Ref. Data 11, Suppl. 2, 1982), ωB97M-V in SMD hydrates a lone HF 14 kJ/mol (43%) too weakly, and a water 4 kJ/mol (16%) too strongly, which by itself makes the side with HF too high."}], "members": [{"member": "water", "ωB97M-V": -88.3, "PBE0-D3(BJ)": -70.5, "r²SCAN-D4": -83.8, "LC-ωPBE-D3(BJ)": -78.8, "CCSD(T)": -82.4, "ωB97M-V in C-PCM": -93.2}, {"member": "HF", "ωB97M-V": -117.3, "PBE0-D3(BJ)": -97.6, "r²SCAN-D4": -114.2, "LC-ωPBE-D3(BJ)": -105.8, "CCSD(T)": -111.4, "ωB97M-V in C-PCM": -117.3}, {"member": "H₂O₂, as an oxidant", "ωB97M-V": -448.8, "PBE0-D3(BJ)": -426.3, "r²SCAN-D4": -438.0, "LC-ωPBE-D3(BJ)": -442.1, "CCSD(T)": -454.6, "ωB97M-V in C-PCM": -446.6}, {"member": "peracetic acid, as an oxidant", "ωB97M-V": -452.2, "PBE0-D3(BJ)": -427.3, "r²SCAN-D4": -431.9, "LC-ωPBE-D3(BJ)": -446.5, "CCSD(T)": -455.2, "ωB97M-V in C-PCM": -448.0}], "agreement": {"margin": 4.0, "all methods": {"on_each_member's_sign": {"agree": 4, "disagree": 0}, "on_each_pair's_order": {"agree": 5, "disagree": 1}}, "PBE0-D3(BJ) against ωB97M-V": {"on_each_member's_sign": {"agree": 4, "disagree": 0}, "on_each_pair's_order": {"agree": 5, "disagree": 0, "too_close_to_tell": 1}, "mean_difference": 21.2, "mean_absolute_difference_as_percent_of_the_mean_size": 7.7, "mean_absolute_difference_in_changes_between_members_as_percent_of_their_mean_size": 1.7}, "r²SCAN-D4 against ωB97M-V": {"on_each_member's_sign": {"agree": 4, "disagree": 0}, "on_each_pair's_order": {"agree": 5, "disagree": 0, "too_close_to_tell": 1}, "mean_difference": 9.68, "mean_absolute_difference_as_percent_of_the_mean_size": 3.5, "mean_absolute_difference_in_changes_between_members_as_percent_of_their_mean_size": 4.1}, "LC-ωPBE-D3(BJ) against ωB97M-V": {"on_each_member's_sign": {"agree": 4, "disagree": 0}, "on_each_pair's_order": {"agree": 5, "disagree": 0, "too_close_to_tell": 1}, "mean_difference": 8.35, "mean_absolute_difference_as_percent_of_the_mean_size": 3.0, "mean_absolute_difference_in_changes_between_members_as_percent_of_their_mean_size": 1.4}, "CCSD(T) against ωB97M-V": {"on_each_member's_sign": {"agree": 4, "disagree": 0}, "on_each_pair's_order": {"agree": 5, "disagree": 0, "too_close_to_tell": 1}, "mean_difference": 0.75, "mean_absolute_difference_as_percent_of_the_mean_size": 1.9, "mean_absolute_difference_in_changes_between_members_as_percent_of_their_mean_size": 3.1}, "ωB97M-V in C-PCM against ωB97M-V": {"on_each_member's_sign": {"agree": 4, "disagree": 0}, "on_each_pair's_order": {"agree": 5, "disagree": 0, "too_close_to_tell": 1}, "mean_difference": 0.375, "mean_absolute_difference_as_percent_of_the_mean_size": 1.0, "mean_absolute_difference_in_changes_between_members_as_percent_of_their_mean_size": 2.1}}}]}